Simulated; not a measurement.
{"formula": "Zr6Fe2In", "space_group": "Immm", "property": "orbital make-up of the electronic states", "method": {"name": "r²SCAN, with Löwdin's projections of the states", "program": "our DFT code", "known_error": "In our tests on 61 crystals, our DFT code and VASP agreed within 0.05 eV on a centre and 1 point on a share nine times in ten, but another choice of orbitals often changes a share by 10 to 60% of itself, and typically moves a centre by 0.1 eV, or by 0.3 for an early metal's d and 0.7 for a metal's p."}, "notes": ["Our DFT code projects the states on free atoms' orbitals, made orthogonal by Löwdin's method, and our own script averages over energy, so counts and shares are approximate.", "A shell's centre is the mean energy of the middle 80% of its filled states, over all its element's atoms, and its marks are the means around their 10% and 90% points. Its count includes its share of the bonds, so a formally empty shell has one too.", "Energies are from the Fermi level, and states are counted down to −12 eV, or −17 for Zr 4d, In 5s and In 5p. A shell may have gaps between its marks, so its centre is a mean and needn't be a level. Weight in a distant band can pull a mark far out, and the centre too.", "Densities of states are of both spins, and are converged to about 5%, except beside narrow peaks and in dips. Those at the Fermi level are averaged over about 0.1 eV, so beside a steep edge they take in its tail.", "The rest of the states lies in shells that aren't named, such as most elements' outer s, or in no orbital, as between the atoms. Most metals' empty p shells aren't projected on, so their neighbours' counts and shares take in part of that weight.", "These states are calculated without spin–orbit coupling, which would split In 5p.", "The remaining notes are on the crystal's structure and ground state.", "r²SCAN puts the magnetic metals Cr, Fe and Co too low in energy beside many of their compounds, so one that has been made can seem unstable, most of all where that element is among its competing phases.", "r²SCAN can give a metal moments that are too large, or that the real one lacks, and can choose the wrong order."], "values": {"filled_shells": {"Zr 4d": {"electrons_per_atom": 3.1, "centre_eV": -1.58, "lower_mark_eV": -3.4, "upper_mark_eV": -0.3}, "Fe 3d": {"electrons_per_atom": 6.8, "centre_eV": -2.23, "lower_mark_eV": -3.4, "upper_mark_eV": -0.6}, "In 5s": {"electrons_per_atom": 1.2, "centre_eV": -6.19, "lower_mark_eV": -7.0, "upper_mark_eV": -3.1}, "In 5p": {"electrons_per_atom": 2.6, "centre_eV": -2.25, "lower_mark_eV": -4.1, "upper_mark_eV": -0.6}}, "states_at_the_fermi_level_per_eV_per_atom": 0.88, "mean_states_per_eV_per_atom_in_ranges_from_the_fermi_level": {"−1.5 to 0 eV": 1.17, "−0.3 to 0 eV": 1.13, "0 to 0.3 eV": 0.86, "0 to 1.5 eV": 1.1}, "shares_at_the_fermi_level_percent": {"Zr 4d": 66, "Fe 3d": 17, "In 5p": 4, "the rest": 13}, "states_at_the_fermi_level_per_eV_per_atom_of_its_element": {"Zr 4d": 0.87, "Fe 3d": 0.65, "In 5s": 0.021, "In 5p": 0.33}}, "structure": {"cell": {"a": 8.533, "b": 8.75, "c": 10.023}, "sites": [["Zr", "8l", 0, 0.2946, 0.2388], ["Zr", "8m", 0.189, 0, 0.1731], ["Zr", "8n", 0.2983, 0.3083, 0], ["Fe", "4g", 0, 0.1666, 0], ["Fe", "4i", 0, 0, 0.3776], ["In", "2b", 0, 0.5, 0.5], ["In", "2d", 0.5, 0, 0.5]], "relaxed_in": "r²SCAN", "starting_structure": "a calculated one from the Alexandria database"}, "ground_state": {"method": "r²SCAN", "program": "our DFT code", "energy_above_hull_meV_per_atom": 136, "magnetic_order": "antiferromagnetic"}, "notes_on_the_results": {"notes": ["Within 1.5 eV of the Fermi level the density of states, per eV and atom and averaged over about 0.1 eV, is highest (1.53) at +0.65 eV. Within 1.5 eV of the Fermi level it is lowest (0.78) at +0.10 eV."]}, "run_times": {"this_property": ["Our DFT code, r²SCAN single point with density of states (36 atoms, 4×4×4 k-mesh, 448-point k-mesh for the density of states, spin-polarised): 21 min on 16 vCPUs (Intel Xeon)."]}}